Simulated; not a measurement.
{"formula": "NiRuIr2", "space_group": "Pmmm", "property": "electric field gradients and quadrupole couplings", "method": {"name": "r²SCAN", "program": "our DFT code", "known_error": "These runs use our DFT code's usual PAW data, as the ground state did."}, "notes": ["The gradients are for atoms at rest. Vzz is the tensor's principal value of largest size. A coupling is the size of eQVzz/h, for the isotope's tabulated quadrupole moment Q (Stone, IAEA, INDC(NDS)-0833, 2021).", "Spin–orbit coupling is left out, which can move the gradients at and beside Ir. In our tests it moved some heavy elements' by next to nothing, and Bi's in Bi₂Se₃ by over half.", "The gradients are those of the magnetic state, whose order, uneven filling of the orbitals or slight distortion can give a site a gradient or an asymmetry that the structure's symmetry forbids. Where it makes a site's atoms differ, the largest is given. An NQR line leaves out the hyperfine field of that order, which would split it."], "caution": "Some of these results are doubtful; see the notes after them.", "values": {"sites": {"Ni": {"Vzz_1e21_V_per_m2": 2.69, "asymmetry": 0.67, "isotope": "61Ni", "quadrupole_coupling_size_MHz": 10.5, "highest_NQR_line_MHz": 5.64}, "Ru": {"Vzz_1e21_V_per_m2": -0.43, "asymmetry": 0.46, "isotope": "101Ru", "quadrupole_coupling_size_MHz": 4.77, "highest_NQR_line_MHz": 1.38}, "Ir": {"Vzz_1e21_V_per_m2": 4.32, "asymmetry": 0.56, "Vzz_axis": "along b", "isotope": "191Ir", "quadrupole_coupling_size_MHz": 85.2, "highest_NQR_line_MHz": 44.8}}}, "structure": {"cell": {"a": 2.685, "b": 3.714, "c": 5.289}, "sites": [["Ni", "1a", 0, 0, 0], ["Ru", "1c", 0, 0, 0.5], ["Ir", "2t", 0.5, 0.5, 0.2443]], "relaxed_in": "r²SCAN", "starting_structure": "a calculated one from the Alexandria database"}, "ground_state": {"method": "r²SCAN", "program": "our DFT code", "energy_above_hull_meV_per_atom": 33, "magnetic_order": "antiferromagnetic", "kind_of_order_is_decided_in_this_method": false}, "notes_on_the_results": {"notes": ["By Löwdin's projections in our DFT code, Ir's d orbitals hold 7.89 electrons, and dxy + dx²−y² − (dxz + dyz)/2 − dz² is −0.06, with z along the axis of Vzz. These counts move charge from anions to cations, so they compare only between sites with like neighbours, and to about 0.03 electron. A positive imbalance makes Vzz more positive, but uneven p orbitals, which aren't counted, often outweigh it.", "The gradient at Ir is less sure than the known error says.", "The gradient at Ni is less sure than the known error says. In our repeats of gradients over 0.3 × 10²¹ V/m² that passed our other checks, our DFT code's and VASP's sizes differed by over a quarter at 17 of 48 sites of Ni, against 4% of the sites of most other elements.", "At Ni and Ru, a coarser mesh of k-points may change the gradient by up to a quarter, or by 0.04 × 10²¹ V/m² where it is small.", "The remaining notes are on the crystal's structure and ground state.", "The magnetic order is undecided, since the lowest states are too close to rank with confidence. DFT often gives a metal weak moments that the real one lacks, so this one's may not be real.", "We don't give the band gap with spin–orbit coupling, which is in doubt."]}, "run_times": {"this_property": ["Our DFT code, r²SCAN single point with electric field gradients (8 atoms, 3,630 k-points, spin-polarised): 75 s on 16 vCPUs (Intel Xeon).", "Our DFT code, r²SCAN single point with electric field gradients on a coarser k-mesh as a check (8 atoms, 1,728 k-points, spin-polarised): 75 s on 16 vCPUs (Intel Xeon).", "Our DFT code, r²SCAN single point (8 atoms, 2,106 k-points, spin-polarised): 68 s on 16 vCPUs (AMD EPYC).", "Together these used 58 vCPU-minutes."]}}